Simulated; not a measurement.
{"formula": "Rb2AgCl3", "space_group": "Pnma", "property": "spin–orbit splittings at the band edges", "method": {"name": "r²SCAN with spin–orbit coupling", "program": "dft", "known_error": "In our tests on 11 semiconductors with no atom heavier than tellurium, r²SCAN's split-off energies were typically 5% under the measured ones (in Carrier and Wei, arXiv:cond-mat/0403409), while its gaps are usually too narrow, and its spin splittings have had only one test against measurement (Sakano et al., arXiv:1205.3005)."}, "notes": ["The bands, and so the gap, were made self-consistent with spin–orbit coupling, with no atom moved.", "The crystal has an inversion, which with time reversal keeps every level twofold, so no band's spins are split.", "The remaining notes are on the crystal's structure and ground state.", "r²SCAN+rVV10 puts Cu's and Ag's filled d levels too high, so such a compound's gap is typically 1 to 2 eV too narrow, and can close."], "values": {"r²SCAN_gap_without_the_coupling_eV": 3.56, "r²SCAN_gap_with_the_coupling_eV": 3.5, "valence_top_at": "Γ", "conduction_bottom_at": "Γ", "valence_spin_splitting_meV": 0, "valence_spin_splitting_coefficient_α_eV_Å": 0, "conduction_spin_splitting_meV": 0, "conduction_spin_splitting_coefficient_α_eV_Å": 0}, "structure": {"cell": {"a": 9.065, "b": 4.446, "c": 17.639}, "sites": [["Rb", "4c", 0.0723, 0.25, 0.2122], ["Rb", "4c", 0.2434, 0.25, 0.9584], ["Ag", "4c", 0.1231, 0.25, 0.6328], ["Cl", "4c", 0.0057, 0.25, 0.4023], ["Cl", "4c", 0.1925, 0.25, 0.7752], ["Cl", "4c", 0.3831, 0.25, 0.5732]], "relaxed_in": "r²SCAN+rVV10", "starting_structure": "a measured one from the Crystallography Open Database"}, "ground_state": {"method": "r²SCAN+rVV10", "program": "dft", "energy_above_hull_meV_per_atom": 0, "magnetic_order": "none"}, "notes_on_the_results": {"notes": ["Without the coupling, neither edge is a threefold level that lies clear of the other bands, so no split-off energy is given."]}, "run_times": {"this_property": ["r²SCAN single point (24 atoms, 12 k-points): 18 s on 4 vCPUs (AMD EPYC).", "r²SCAN single point (24 atoms, 56 k-points): 13 s on 16 vCPUs (AMD EPYC).", "r²SCAN single point with band energies (24 atoms, 12 k-points, bands at 32 k-points): 14 s on 16 vCPUs (AMD EPYC).", "r²SCAN single point with band energies (24 atoms, 12 k-points, bands at 4 k-points): 19 s on 4 vCPUs (AMD EPYC).", "r²SCAN+SOC single point with band energies (24 atoms, 12 k-points, with a search for the band edges over many further k-points): 30 s on 16 vCPUs (AMD EPYC).", "Together these used 18 vCPU-minutes."]}}